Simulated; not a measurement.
{"formula": "Cs2KGaSb2", "space_group": "Ibam", "property": "relaxed structure and formation energy", "method": {"name": "r²SCAN+rVV10", "program": "dft"}, "notes": ["A learned potential took the relaxation's first steps, and DFT finished it. No distortion of lower symmetry was looked for, except any that an order of spins or orbitals brings, so the crystal may be unstable against one.", "The values with spin–orbit coupling rest on a further run, with no atom moved. All the others leave it out.", "The hull is built from a list of measured and predicted phases of these elements, in the same method. Most of those were relaxed by a learned potential and then loosely by DFT, which in a few left the potential's cell as it was.", "The formation energy is relative to bcc Cs, bcc K, α-Ga and rhombohedral Sb.", "Our list of phases has no other structure of this formula, so none was compared.", "Without spin–orbit coupling, a narrow gap in r²SCAN+rVV10 of a compound of Sb, Te, Hg or Tl can be too wide as well as too narrow."], "structure": {"cell": {"a": 8.013, "b": 16.311, "c": 7.358}, "sites": [["Cs", "8j", 0.2473, 0.3305, 0], ["K", "4a", 0, 0, 0.25], ["Ga", "4b", 0.5, 0, 0.25], ["Sb", "8j", 0.1836, 0.5883, 0]], "relaxed_in": "r²SCAN+rVV10", "before_relaxation": {"source": "a calculated one from the Open Quantum Materials Database", "space_group": "Ibam", "cell": {"a": 8.365, "b": 16.52, "c": 7.482}, "sites": [["Cs", "8j", 0.2244, 0.3296, 0], ["K", "4a", 0, 0, 0.25], ["Ga", "4b", 0.5, 0, 0.25], ["Sb", "8j", 0.1846, 0.5849, 0]]}}, "values": {"formation_energy_eV_per_atom": -0.584, "energy_above_hull_meV_per_atom": 1, "cohesive_energy_eV_per_atom": 2.43, "band_gap_eV": 1.13, "gap_is_direct": false, "least_direct_gap_eV": 1.28, "density_g_per_cm3": 4.27, "volume_Å3_per_atom": 40.07, "magnetic_order": "none", "formation_energy_with_spin_orbit_eV_per_atom": -0.585, "band_gap_with_spin_orbit_eV": 1.06, "least_direct_gap_with_spin_orbit_eV": 1.17, "dimensions_of_bonding": 3, "is_polar": false, "nearest_neighbours_Å": {"Ga–Sb": 2.76, "K–Sb": 3.45, "Cs–Sb": 3.7}, "neighbours": {"Cs": "5 Sb at 3.70 to 4.24 Å, 2 Ga at 3.87 Å, 2 K at 3.89 Å and 4 Cs (2 at 4.52 and 2 at 4.79 Å) [1 more Sb at 4.75 Å]", "K": "4 Sb at 3.45 Å, 2 K at 3.68 Å and 4 Cs at 3.89 Å", "Ga": "4 Sb at 2.76 Å, 2 Ga at 3.68 Å and 4 Cs at 3.87 Å", "Sb": "2 Ga at 2.76 Å (84° apart), 2 K at 3.45 Å and 4 Cs (1 at 3.70, 2 at 3.94 and 1 at 3.99 Å) [1 more Cs at 4.24 Å]"}, "lowest_mixture_of_other_formulas": [{"formula": "Cs2GaSb2", "space_group": "Pnma", "share_of_atoms": 0.417, "formation_energy_eV_per_atom": -0.585, "structure_is_from": "the Materials Project"}, {"formula": "Cs6K3GaSb4", "space_group": "P6_3/mmc", "share_of_atoms": 0.389, "formation_energy_eV_per_atom": -0.632, "structure_is_from": "the Materials Project"}, {"formula": "K3Ga2Sb2", "space_group": "Immm", "share_of_atoms": 0.194, "formation_energy_eV_per_atom": -0.493, "structure_is_from": "Alexandria"}], "energy_above_that_mixture_meV_per_atom": 1}, "notes_on_the_results": {"notes": ["The relaxed crystal is itself among the listed phases, one from Alexandria.", "No moments survive from a start with parallel spins.", "The band gap is indirect, from a point near k = (0, 0.58, 0) to a point near k = (0, 0, 0.6). The least direct gap lies at a point near k = (0.3, 0.02, 0.36). Here k is in the reciprocal axes of the conventional cell."], "on_the_method": {"known_error": "On compounds with a large volume per atom in our tests, it missed measured formation enthalpies by 0.06 eV per atom and volumes by 1.7% on average. Its competing phases and elements may have used any of our builds. Put on one zero, their energies agreed within 0.13 meV per atom in nine of ten, but about one magnetic run in fifty ended in another state."}}, "run_times": {"relaxation_and_ground_state": ["The learned potential PET-MAD, first guess at the structure, which DFT may not use (12 atoms): 10 s on 4 vCPUs (AMD EPYC).", "r²SCAN+rVV10 single point, 2 runs (12 atoms, 16 k-points): 13 s and 28 s (spin-polarised) on 4 vCPUs (Intel Xeon).", "r²SCAN+rVV10 relaxation (12 atoms, 16 k-points, 6 steps): 28 s on 4 vCPUs (Intel Xeon).", "r²SCAN+rVV10 relaxation (12 atoms, 75 k-points, 2 steps): 7 s on 16 vCPUs (Intel Xeon).", "r²SCAN+rVV10 single point with band energies, 3 runs (12 atoms, 3×3×3 k-mesh): from 9 s (bands at 47 k-points) to 15 s (bands at 66 k-points) on 16 vCPUs, summing to 38 s.", "r²SCAN+rVV10+SOC single point with band energies (12 atoms, 16 k-points, bands at 13 k-points): 13 s on 16 vCPUs (Intel Xeon).", "Together these used 21 vCPU-minutes."]}}